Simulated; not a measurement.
{"formula": "Cu2ZnIn2S5", "space_group": "Cm", "property": "Seebeck coefficient against doping and temperature", "of": {"carriers": "holes"}, "method": {"name": "Boltzmann equation at a constant relaxation time, on r²SCAN's bands with spin–orbit coupling", "program": "The DFT code and BoltzTraP2 26.3.1", "known_error": "In our tests on 18 doped crystals with gaps under 1 eV in r²SCAN, it missed 76 measured coefficients by 24 μV/K in the median, and nine in ten by under 100. Our checks add no k-points between the lines that a note describes, so a value can occasionally be off by several times what they show, above all where many bands cross near an edge, as in a supercell."}, "notes": ["The undoped values hang on the gap, and the coefficient above all on the assumption that electrons and holes have the same relaxation time. At 300 K they hold only for a perfect crystal, since a real one's defects can outnumber so few carriers.", "Each mass is that of one parabolic band with as many holes and the same conductivity or Seebeck coefficient. Those are of the holes alone, and count the undoped crystal's own among them.", "While one sign of carrier conducts, the coefficient depends on how the relaxation time changes with energy, and not on its length. The second set of values has scattering in proportion to the density of states, which in doped crystals missed measurements by more, nearly always falling short, and sometimes had the wrong sign.", "Doping only moves the Fermi level in the static crystal's bands, which is crude at 10²¹ per cm³. Phonon drag and polarons are left out, and whether the crystal can be so doped or so heated isn't calculated.", "The remaining notes are on the crystal's structure and ground state.", "r²SCAN puts Cu's and Ag's filled d levels too high, so such a compound's gap is typically 0.6 to 1.1 eV too narrow, and can close."], "caution": "Some of these results are doubtful; see the notes after them.", "structure": {"cell": {"a": 20.263, "b": 3.91, "c": 5.477, "beta": 105.68}, "sites": [["Cu", "2a", 0, 0, 0], ["Cu", "2a", 0.1998, 0, 0.2017], ["Zn", "2a", 0.4062, 0, 0.4154], ["In", "2a", 0.5965, 0, 0.6031], ["In", "2a", 0.8025, 0, 0.8183], ["S", "2a", 0.1005, 0, 0.3269], ["S", "2a", 0.3004, 0, 0.5311], ["S", "2a", 0.4963, 0, 0.7749], ["S", "2a", 0.7001, 0, 0.98], ["S", "2a", 0.9073, 0, 0.1755]], "relaxed_in": "r²SCAN", "starting_structure": "a calculated one from the Materials Project"}, "values": {"net_doping_per_cm3": [1e+18, 1e+19, 1e+20, 1e+21], "seebeck_coefficient_microvolt_per_K": {"300 K": [527, 332, 139, 28], "600 K": [-84, 343, 205, 69], "900 K": [-130, 26, 246, 111]}, "seebeck_coefficient_with_scattering_by_density_of_states_microvolt_per_K": {"300 K": [392, 315, 120, -16], "600 K": [-276, -195, 156, 0], "900 K": [-175, -215, -25, 24]}, "seebeck_coefficient_by_axis_microvolt_per_K": {"best conducting": {"300 K": [528, 331, 137, 24], "600 K": [110, 373, 202, 60], "900 K": [-9, 183, 248, 100]}, "second": {"300 K": [529, 337, 145, 31], "600 K": [-200, 296, 212, 75], "900 K": [-188, -93, 240, 115]}, "third": {"300 K": [246, 353, 165, 207], "600 K": [-348, -299, 391, 255], "900 K": [-246, -273, 237, 267]}}, "conductivity_over_relaxation_time_1e18_per_ohm_m_s": {"300 K": [0.038, 0.38, 3.5, 18], "600 K": [0.17, 0.33, 2.9, 18], "900 K": [0.87, 0.68, 2.4, 16]}, "conductivity_over_relaxation_time_by_axis_1e18_per_ohm_m_s": {"best conducting": {"300 K": [0.095, 0.94, 8.7, 44], "600 K": [0.25, 0.79, 7.1, 41], "900 K": [1.1, 1.1, 5.8, 37]}, "second": {"300 K": [0.018, 0.18, 1.7, 10], "600 K": [0.15, 0.18, 1.5, 9.8], "900 K": [0.83, 0.55, 1.3, 9.1]}, "third": {"300 K": [0.00034, 0.0027, 0.027, 0.85], "600 K": [0.11, 0.024, 0.051, 1.8], "900 K": [0.69, 0.37, 0.17, 2.4]}}, "undoped_seebeck_coefficient_microvolt_per_K": {"300 K": -345, "600 K": -184, "900 K": -141}, "undoped_seebeck_coefficient_with_scattering_by_density_of_states_microvolt_per_K": {"300 K": -493, "600 K": -245, "900 K": -169}, "undoped_seebeck_coefficient_by_axis_microvolt_per_K": {"best conducting": {"300 K": -129, "600 K": -46, "900 K": -31}, "second": {"300 K": -452, "600 K": -249, "900 K": -191}, "third": {"300 K": -555, "600 K": -315, "900 K": -241}}, "undoped_conductivity_over_relaxation_time_1e18_per_ohm_m_s": {"300 K": 0.0048, "600 K": 0.22, "900 K": 0.91}, "undoped_conductivity_over_relaxation_time_by_axis_1e18_per_ohm_m_s": {"best conducting": {"300 K": 0.006, "600 K": 0.27, "900 K": 1.1}, "second": {"300 K": 0.0046, "600 K": 0.21, "900 K": 0.89}, "third": {"300 K": 0.0038, "600 K": 0.18, "900 K": 0.75}}, "undoped_carriers_of_each_sign_per_cm3": {"300 K": 1.9e+16, "600 K": 1e+18, "900 K": 5.3e+18}, "fermi_level_below_the_valence_band_top_eV": {"300 K": [-0.11, -0.05, 0.03, 0.24], "600 K": [-0.23, -0.14, -0.01, 0.22], "900 K": [-0.3, -0.24, -0.07, 0.18]}, "conductivity_mass_in_electron_masses": {"300 K": [0.75, 0.75, 0.81, 1.5], "600 K": [0.92, 0.92, 0.98, 1.6], "900 K": [1.1, 1.1, 1.2, 1.7]}, "seebeck_mass_in_electron_masses": {"300 K": [1.3, 1.3, 1.2, 0.94], "600 K": [1.1, 1.1, 1.1, 1.2], "900 K": [1.1, 1.1, 1.1, 1.4]}, "highest_power_factor_over_relaxation_time_1e10_W_per_m_K2_s": {"300 K": 7.0, "600 K": 12, "900 K": 20}, "doping_at_that_power_factor_per_cm3": {"300 K": 7e+19, "600 K": 2e+20, "900 K": 1e+21}, "seebeck_coefficient_at_that_power_factor_microvolt_per_K": {"300 K": 173, "600 K": 172, "900 K": 111}, "gap_of_these_bands_eV": 0.31}, "ground_state": {"method": "r²SCAN", "program": "dft", "energy_above_hull_meV_per_atom": 12, "magnetic_order": "none"}, "notes_on_the_results": {"notes": ["The undoped crystal's own electrons and holes change the coefficient by 10 μV/K or more up to 10¹⁹ per cm³ at 600 K and up to 10²⁰ at 900 K, and the second set's often at heavier doping and lower temperature too. Those values, of which some even have their sign reversed, hang on the gap, and on giving electrons and holes the same relaxation time. r²SCAN usually makes a gap too narrow. HSE06 gives these bands a gap of 1.17 eV.", "The bands have a gap of 0.31 eV, against a gap of 0.32 eV without spin–orbit coupling.", "Within 0.3 eV of their top, the valence bands have maxima at the zone-boundary point k = (1, 0, 0) (one valley), at Γ (one valley, 0.26 eV lower) and at Γ (one valley, 0.29 eV lower). Here k is in the reciprocal axes of the conventional cell. Valleys with a barrier of under 15 meV between them count as one. Where two bands cross, the interpolation can make the crossing look like a valley.", "The sums count the calculated bands' states within 1.2 eV of the band edges, with BoltzTraP2's limit on the Fermi function's argument (fd._FD_XMAX) set to 60. For the second set, our script finds the mean squared velocity at each energy in bins of 0.005 meV, on up to eight randomly shifted k-meshes.", "BoltzTraP2 interpolated the bands from 1,131 k-points that symmetry leaves distinct, and misses further points near the edges by about 1 meV. The crystal's lattice planes lie up to 9.8 Å apart, so each k-point near a band edge was put on a line of 16 across the zone, at right angles to those planes. As a check, the sums were repeated with lines of half as many, and with a Fourier series that is smoother from one line to the next, each time with other random shifts. That changes the given tables of Seebeck coefficients and conductivities by 2% or less, with a coefficient's size taken as at least 86 μV/K and at most 500.", "The values without an axis are for grains of all orientations side by side. In so low a symmetry the axes are the conductivity's principal ones, which are found anew at each doping and temperature. It can conduct under 5% as well along the third as it does at best, so the coefficient there is of little use, and a few carriers of the other sign can set it.", "The highest power factor is sought among the dopings of 10¹⁷ to 10²¹ per cm³ that give the coefficient the carriers' own sign, and leave the Fermi level within 0.5 eV of the gap. At 900 K it is still rising at one of those limits."]}, "run_times": {"this_property": ["r²SCAN+SOC single point with band energies, 8 runs (10 atoms, 100 k-points): from 24 s (bands at 18 k-points) to 1.9 min (bands at 204 k-points) on 16 vCPUs, summing to 8.9 min.", "BoltzTraP2, band interpolation and Boltzmann transport, 3 runs (10 atoms, 14 bands): from 60 s (1,131 irreducible k-points) to 72 s (640 irreducible k-points) on 4 vCPUs (AMD EPYC), summing to 3.4 min.", "BoltzTraP2, band interpolation and search for valleys (10 atoms, 14 bands, 319 irreducible k-points): 15 s on 4 vCPUs (Intel Xeon).", "Together these used 2.6 vCPU-hours."]}}